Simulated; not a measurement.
{"formula": "BaLa4Se6", "space_group": "Cmcm", "property": "plasma frequency and Fermi velocity", "method": {"name": "r²SCAN+rVV10", "program": "The DFT code and BoltzTraP2 26.3.1", "known_error": "In our tests on 28 metals, its plasma frequencies missed the measured ones by 13% in the median and were mostly too high, most of all in the magnets Fe and FeSn, at 1.7 and 2.6 times the measured."}, "notes": ["BoltzTraP2 interpolated the bands from 172 irreducible k-points. The sums over the Fermi surface are at 300 K, without spin–orbit coupling. The plasma frequency is Drude's, unscreened. All electrons are taken to have one mean free path λ, which isn't calculated. Correlations that make electrons heavier are left out."], "values": {"plasma_frequency_eV": 2.14, "rms_fermi_velocity_1e5_m_per_s": 3.95, "resistivity_times_mean_free_path_1e-16_ohm_m2": 45.4, "lowest_plasma_frequency_eV": 0.43, "highest_plasma_frequency_eV": 2.75, "resistivity_times_mean_free_path_along_best_axis_1e-16_ohm_m2": 27.6, "resistivity_times_mean_free_path_along_worst_axis_1e-16_ohm_m2": 643}, "structure": {"cell": {"a": 4.335, "b": 14.229, "c": 21.905}, "sites": [["Ba", "4c", 0, 0.1605, 0.25], ["La", "8f", 0, 0.0934, 0.6292], ["La", "8f", 0, 0.3617, 0.5407], ["Se", "4a", 0, 0, 0], ["Se", "4c", 0, 0.8251, 0.25], ["Se", "8f", 0, 0.2692, 0.0884], ["Se", "8f", 0, 0.4565, 0.6618]], "relaxed_in": "r²SCAN+rVV10", "starting_structure": "a calculated one from the Alexandria database"}, "ground_state": {"method": "r²SCAN+rVV10", "program": "dft", "energy_above_hull_meV_per_atom": 36, "magnetic_order": "none"}, "notes_on_the_results": {"notes": ["The plasma frequency is 2.75 eV along b, 2.43 along a and 0.43 along c, with a root mean square of 2.14. On their own k-mesh, these sums have 0.34 states per eV and atom at the Fermi level.", "The resistivity times λ is 27.6 × 10⁻¹⁶ Ω m² along b, 35.4 along a and 643 along c, with a harmonic mean of 45.4."]}, "run_times": {"this_property": ["r²SCAN+rVV10 single point with band energies, 5 runs (22 atoms, 96 k-points): from 52 s (bands at 72 k-points) to 5.2 min (bands at 320 k-points) on 16 vCPUs, summing to 10 min.", "BoltzTraP2, band interpolation and Boltzmann transport, 3 runs (22 atoms, 8 bands): from 2 s (48 irreducible k-points) to 4 s (172 irreducible k-points) on 4 vCPUs (AMD EPYC), summing to 8 s.", "Together these used 2.8 vCPU-hours."]}}